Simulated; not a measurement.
{"series": "A molecule breaks one of a surface atom's bonds (the etchant: Cl₂; the proton's relay: none; the surface: amorphous SiO₂ with 4.1 OH per nm²; the site: 2; the atom's end groups at first: F₂; the kind of bond: one to the solid; the earlier steps' gas: HF)", "what_changes": "the number of earlier steps on that atom", "about": "These values are gathered from the members' own records, and the series may have further members that aren't given here. A pair of members is compared in the methods that have both. The methods disagree on it if two put it in opposite orders, each by more than any stated margin, and it's otherwise too close to tell if one is within that margin. Signs are counted likewise. A percentage is null where the mean size is within the margin. Agreement between methods doesn't show that they're right.", "quantities": [{"quantity": "the adsorption energy, in eV", "methods_and_checks": ["Plane-wave PAW DFT on slabs in VASP 6.6.1, with no zero-point terms. A learned potential proposed the structures, r²SCAN+rVV10 converged them, and any other method is a single point on those. Where 17 saddles from the same search were set against experiments, mostly for small molecules on silicon and metals, r²SCAN+rVV10's energy from the gas was off by 0.38 eV on average (70% of their mean size), and too low in 16. Against seven measured activation energies of eliminations from silanes, halodisilanes and germanes in the gas, r²SCAN+rVV10 with zero-point terms was off by 0.18 eV on average (8%), and missed our mark on the changes between like reactions (0.28 eV off, or about 100% of their mean size). On those molecules ωB97M-V (7%) and CCSD(T) (5%) met our marks. The highest step of one atom's removal didn't predict the measured activation energies of eight whole etches of Si and SiO₂, and missed our mark. Three of those, all by halogens or their atoms, had a stage for which no path to a stable product was found, and the other five were off by 0.8 eV on average (about 80%). These checks, and any counts of repeated searches, are from calculations in our DFT code, another code. The quickest 26 of 28 steps that were searched afresh in both codes had the same sort of outcome, though in one a search found only a part of the path. Their r²SCAN+rVV10 barriers and other energies differed by a mean 0.018 eV (under 2%), and by at most 0.05 eV but for two reaction energies (0.13 and 0.28 eV), whose searches probably found different products. The other 2 weren't compared. RPBE has no dispersion term, so can put a state that dispersion binds, as it does a large adsorbed molecule, far too high. The methods' agreement is therefore also counted without it. A value “on a cluster” is a hybrid's on the slab, corrected to the named method on a cluster that is cut from it, and so isn't independent of that hybrid's."], "members": [{"member": "0, (*O)₂SiF₂, bond to *O (a back bond)", "note": "Its own record lists a doubt.", "r²SCAN+rVV10": -0.4, "CCSD(T) on a cluster": -0.4, "HSE06-D3(BJ)": -0.41, "rev-vdW-DF2": -0.38, "RPBE": 0.17, "ωB97M-V on a cluster": -0.4}, {"member": "1, (*O)SiF₃, bond to *O (a back bond)", "note": "Its own record lists a doubt.", "r²SCAN+rVV10": -0.42, "CCSD(T) on a cluster": -0.33, "HSE06-D3(BJ)": -0.35, "rev-vdW-DF2": -0.38, "RPBE": 0.04, "ωB97M-V on a cluster": -0.33}], "agreement": {"margin": 0.03, "all methods but CCSD(T) on a cluster and RPBE and ωB97M-V on a cluster": {"on_each_member's_sign": {"agree": 2, "disagree": 0}, "on_each_pair's_order": {"agree": 0, "disagree": 0, "too_close_to_tell": 1}}, "all methods": {"on_each_member's_sign": {"agree": 0, "disagree": 2}, "on_each_pair's_order": {"agree": 0, "disagree": 1}}, "HSE06-D3(BJ) against r²SCAN+rVV10": {"on_each_member's_sign": {"agree": 2, "disagree": 0}, "on_each_pair's_order": {"agree": 0, "disagree": 0, "too_close_to_tell": 1}, "mean_difference": 0.03, "mean_absolute_difference_as_percent_of_the_mean_size": 9.8, "mean_absolute_difference_in_changes_between_members_as_percent_of_their_mean_size": null}, "rev-vdW-DF2 against r²SCAN+rVV10": {"on_each_member's_sign": {"agree": 2, "disagree": 0}, "on_each_pair's_order": {"agree": 0, "disagree": 0, "too_close_to_tell": 1}, "mean_difference": 0.03, "mean_absolute_difference_as_percent_of_the_mean_size": 7.3, "mean_absolute_difference_in_changes_between_members_as_percent_of_their_mean_size": null}, "CCSD(T) on a cluster against r²SCAN+rVV10": {"on_each_member's_sign": {"agree": 2, "disagree": 0}, "on_each_pair's_order": {"agree": 0, "disagree": 0, "too_close_to_tell": 1}, "mean_difference": 0.045, "mean_absolute_difference_as_percent_of_the_mean_size": 11.0, "mean_absolute_difference_in_changes_between_members_as_percent_of_their_mean_size": null}, "RPBE against r²SCAN+rVV10": {"on_each_member's_sign": {"agree": 0, "disagree": 2}, "on_each_pair's_order": {"agree": 0, "disagree": 0, "too_close_to_tell": 1}, "mean_difference": 0.515, "mean_absolute_difference_as_percent_of_the_mean_size": 125.6, "mean_absolute_difference_in_changes_between_members_as_percent_of_their_mean_size": null}, "ωB97M-V on a cluster against r²SCAN+rVV10": {"on_each_member's_sign": {"agree": 2, "disagree": 0}, "on_each_pair's_order": {"agree": 0, "disagree": 0, "too_close_to_tell": 1}, "mean_difference": 0.045, "mean_absolute_difference_as_percent_of_the_mean_size": 11.0, "mean_absolute_difference_in_changes_between_members_as_percent_of_their_mean_size": null}}}, {"quantity": "the reaction energy, in eV", "methods_and_checks": ["Plane-wave PAW DFT on slabs in VASP 6.6.1, with no zero-point terms. A learned potential proposed the structures, r²SCAN+rVV10 converged them, and any other method is a single point on those. Where 17 saddles from the same search were set against experiments, mostly for small molecules on silicon and metals, r²SCAN+rVV10's energy from the gas was off by 0.38 eV on average (70% of their mean size), and too low in 16. Against seven measured activation energies of eliminations from silanes, halodisilanes and germanes in the gas, r²SCAN+rVV10 with zero-point terms was off by 0.18 eV on average (8%), and missed our mark on the changes between like reactions (0.28 eV off, or about 100% of their mean size). On those molecules ωB97M-V (7%) and CCSD(T) (5%) met our marks. The highest step of one atom's removal didn't predict the measured activation energies of eight whole etches of Si and SiO₂, and missed our mark. Three of those, all by halogens or their atoms, had a stage for which no path to a stable product was found, and the other five were off by 0.8 eV on average (about 80%). These checks, and any counts of repeated searches, are from calculations in our DFT code, another code. The quickest 26 of 28 steps that were searched afresh in both codes had the same sort of outcome, though in one a search found only a part of the path. Their r²SCAN+rVV10 barriers and other energies differed by a mean 0.018 eV (under 2%), and by at most 0.05 eV but for two reaction energies (0.13 and 0.28 eV), whose searches probably found different products. The other 2 weren't compared. RPBE has no dispersion term, so can put a state that dispersion binds, as it does a large adsorbed molecule, far too high. The methods' agreement is therefore also counted without it. A value “on a cluster” is a hybrid's on the slab, corrected to the named method on a cluster that is cut from it, and so isn't independent of that hybrid's."], "members": [{"member": "0, (*O)₂SiF₂, bond to *O (a back bond)", "note": "Its own record lists a doubt. It's to the lowest product found. The path's own is +1.30 eV in r²SCAN+rVV10.", "r²SCAN+rVV10": 1.19, "HSE06-D3(BJ)": 1.19, "rev-vdW-DF2": 1.16, "RPBE": 1.69}, {"member": "1, (*O)SiF₃, bond to *O (a back bond)", "note": "Its own record lists a doubt.", "r²SCAN+rVV10": 1.47, "CCSD(T) on a cluster": 1.6, "HSE06-D3(BJ)": 1.53, "rev-vdW-DF2": 1.36, "RPBE": 1.19, "ωB97M-V on a cluster": 1.55}], "agreement": {"margin": 0.03, "all methods but RPBE and CCSD(T) on a cluster and ωB97M-V on a cluster": {"on_each_member's_sign": {"agree": 2, "disagree": 0}, "on_each_pair's_order": {"agree": 1, "disagree": 0}}, "all methods": {"on_each_member's_sign": {"agree": 2, "disagree": 0}, "on_each_pair's_order": {"agree": 0, "disagree": 1}}, "HSE06-D3(BJ) against r²SCAN+rVV10": {"on_each_member's_sign": {"agree": 2, "disagree": 0}, "on_each_pair's_order": {"agree": 1, "disagree": 0}, "mean_difference": 0.03, "mean_absolute_difference_as_percent_of_the_mean_size": 2.3, "mean_absolute_difference_in_changes_between_members_as_percent_of_their_mean_size": 21.4}, "rev-vdW-DF2 against r²SCAN+rVV10": {"on_each_member's_sign": {"agree": 2, "disagree": 0}, "on_each_pair's_order": {"agree": 1, "disagree": 0}, "mean_difference": -0.07, "mean_absolute_difference_as_percent_of_the_mean_size": 5.3, "mean_absolute_difference_in_changes_between_members_as_percent_of_their_mean_size": 28.6}, "RPBE against r²SCAN+rVV10": {"on_each_member's_sign": {"agree": 2, "disagree": 0}, "on_each_pair's_order": {"agree": 0, "disagree": 1}, "mean_difference": 0.11, "mean_absolute_difference_as_percent_of_the_mean_size": 29.3, "mean_absolute_difference_in_changes_between_members_as_percent_of_their_mean_size": 278.6}}}]}